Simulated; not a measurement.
{"material": "amorphous SiO₂/largely crystalline HfO₂ with an oxide layer of 75% Tl and 25% La", "family": "dipole layers between amorphous silica and largely crystalline hafnia", "design": {"dopant": "Tl", "codopant": "La", "share": 25}, "added_cations_1e14_per_cm2": {"La": 1.81, "Tl": 5.44}, "method": "Learned potentials made this structure. NEP89 quenched the two films, and PET-MAD relaxed them, and then, with every mass set to 25 u, melted the middle of the stack at 5000 K, held it at 3200 K for 4.5 ps, cooled it to 1400 K in 9 ps and then to 100 K, and relaxed it. r²SCAN at 500 eV (PAW, Γ point, dipole correction) then relaxed it for up to 12 steps, towards 0.12 eV/Å. Atoms tagged 0 stayed where the potentials put them, and those tagged 2 moved as one body. The undoped stacks' and crystalline oxides' values were calculated beforehand in the DFT code, with the same PAW files. A threshold shift is the vacuum step of a blank, which is the same stack with a layer of HfO₂, less this stack's.", "check_against_measurements": "This method missed its check: for six elements, differences between mean shifts were 0.32 V off, where 0.25 was allowed and predicting no change gives 0.44. That supports a large change's direction, and not its size. The other quantities are unchecked. No measured shift was compared for Tl.", "limits": "There is no silicon channel, gate metal or fixed charge, and the layer was put at the interface by hand. The potentials have no explicit long-range electrostatics. PET-MAD's energies favour large dipoles more than r²SCAN's do, so it probably exaggerates differences between layers. The slab's free faces can set its gap. The melt's height is fixed by an assumed volume for each oxide, which the added thickness mostly repeats.", "note": "This is one small glass. Its step scatters from glass to glass by 0.6 to 1.2 V, depending on the layer, so only the mean of many is a prediction. A state's shares are as the DFT code divides it among the atoms, and another division would give other shares.", "zero_of_the_shifts": "The blank only adds HfO₂ to HfO₂, which should shift nothing, yet its vacuum step lies 0.26 ± 0.05 V from that of the stack with no layer, for an unknown cause. So the zero of these shifts is unsure by about that much, and those from the blank were mostly more negative than the measured ones.", "threshold_shift_of_all_cells_V": {"mean": -1.09, "standard_error": 0.087, "cells": 125, "mean_from_the_stack_with_no_layer": -0.82}, "r2SCAN": {"vacuum_step_hafnia_less_silica_eV": -0.797, "slab_gap_eV": 3.878, "highest_filled_state_shares": {"O": 0.62, "Si": 0.0, "Hf": 0.04, "Tl": 0.34, "La": 0.0}, "lowest_empty_state_shares": {"O": 0.35, "Si": 0.02, "Hf": 0.05, "Tl": 0.52, "La": 0.07}, "threshold_shift_V": -0.119, "largest_force_left_eV_per_angstrom": 0.369, "dopants": {"La": {"effective_coordination_number": 4.51, "oxygen_bond_angstrom": 2.349, "share_of_its_oxygens_on_Si": 0.62, "share_of_its_oxygens_on_Hf": 0.38}, "Tl": {"effective_coordination_number": 3.36, "oxygen_bond_angstrom": 2.657, "share_of_its_oxygens_on_Si": 0.53, "share_of_its_oxygens_on_Hf": 0.68}}, "Si_O_Si_bridges": 42, "oxygens_on_one_Si": 12, "O_O_bonds": 0}, "structure_from_the_learned_potentials": {"cell_angstrom": [10.5, 10.5, 30.0], "elements": "O O O O O O O O O O Si O O Si O Si O Si Si Si O O Si O Si Si O O O O O O O O O Si Si Si Si O O O O Si Si Si Si O O O O O O Si O Si Si Si O Si Si O O O Si O O O O O O O O O Hf O O Hf O O O O Hf Hf O Hf Hf O O O O O O O Hf Hf Hf O O O Hf O O O O Hf O O O O O Hf Hf O O O O Hf O O O Hf Hf O O Hf Hf O O O Hf O Hf O O Hf Hf O Hf O Hf O O O Tl O Tl Tl La O O O O Tl O Tl Tl La", "tags": "11111101011001100110110011000111111010000000110010101101010001010100000021221212222211112112111112211221111222121222221121212211222221111121221111111111111111", "positions_angstrom": [[10.281, 4.298, 13.734], [3.472, 6.621, 13.127], [9.412, 10.086, 11.278], [1.216, 0.496, 10.456], [9.947, 5.224, 11.37], [1.846, 5.038, 15.716], [4.453, 9.65, 7.139], [9.368, 9.86, 14.036], [8.537, 1.467, 6.69], [8.184, 7.042, 10.766], [3.394, 5.454, 12.053], [7.376, 3.233, 5.377], [0.946, 4.693, 7.379], [3.79, 2.771, 12.77], [5.689, 0.12, 10.962], [6.876, 3.673, 9.301], [5.668, 2.308, 6.902], [5.845, 0.326, 12.572], [1.504, 2.081, 10.684], [7.638, 4.477, 6.418], [7.588, 4.577, 10.417], [6.966, 2.116, 9.796], [7.037, 1.801, 6.163], [3.736, 7.984, 9.198], [3.136, 4.002, 15.538], [10.33, 10.277, 9.95], [4.227, 7.091, 6.791], [0.634, 2.072, 6.971], [2.06, 8.692, 7.272], [6.503, 8.176, 20.527], [1.884, 4.824, 12.071], [3.814, 5.856, 10.55], [7.598, 8.689, 12.575], [0.345, 2.737, 11.616], [7.678, 4.71, 18.41], [10.15, 5.696, 7.403], [8.024, 6.049, 17.551], [1.544, 3.213, 7.708], [5.978, 0.838, 9.55], [6.539, 0.26, 5.786], [0.088, 8.867, 9.105], [5.784, 6.479, 8.768], [7.687, 3.846, 7.916], [4.573, 2.698, 8.028], [7.032, 7.367, 11.87], [4.767, 6.992, 9.927], [0.469, 8.68, 7.523], [9.09, 5.178, 6.278], [5.656, 7.691, 11.066], [5.279, 3.87, 8.943], [5.207, 9.686, 13.492], [10.352, 9.984, 6.747], [2.866, 2.131, 11.595], [8.54, 9.985, 12.668], [9.738, 0.863, 8.878], [0.363, 4.235, 12.27], [5.798, 6.813, 7.161], [8.832, 5.654, 10.325], [4.536, 1.378, 8.984], [9.944, 0.983, 7.277], [3.575, 8.362, 7.609], [6.745, 6.284, 13.013], [6.461, 5.6, 6.332], [4.963, 1.674, 13.05], [6.073, 9.755, 7.002], [7.432, 0.695, 12.809], [9.519, 5.755, 8.896], [6.605, 8.215, 6.85], [3.15, 3.108, 7.368], [6.627, 10.364, 8.418], [1.504, 2.949, 9.296], [10.481, 7.232, 7.006], [4.697, 1.344, 22.805], [2.982, 2.926, 14.2], [1.195, 8.065, 24.195], [1.192, 9.319, 22.612], [10.164, 0.264, 20.824], [6.444, 5.481, 23.094], [6.845, 6.635, 16.611], [1.197, 6.594, 22.807], [6.443, 4.106, 24.565], [8.191, 9.321, 22.612], [9.944, 5.482, 23.095], [4.696, 2.814, 24.196], [2.54, 5.288, 20.96], [1.203, 3.695, 20.315], [9.741, 1.296, 19.139], [4.542, 8.735, 18.562], [8.194, 6.596, 22.805], [6.219, 3.214, 20.593], [7.069, 5.672, 20.892], [1.198, 4.068, 22.615], [2.747, 8.104, 20.638], [10.42, 8.147, 20.397], [0.799, 6.127, 17.018], [10.24, 9.8, 15.846], [2.811, 1.604, 18.161], [2.946, 1.666, 24.622], [2.944, 4.107, 24.573], [4.733, 1.482, 18.751], [8.05, 3.89, 20.293], [9.94, 1.667, 24.622], [2.946, 6.917, 24.623], [5.938, 0.268, 20.928], [9.87, 2.95, 20.598], [2.942, 8.861, 17.463], [0.621, 8.05, 16.216], [6.444, 9.357, 24.57], [8.195, 1.349, 22.796], [4.695, 6.596, 22.803], [1.753, 10.217, 18.604], [9.942, 0.231, 23.095], [4.786, 1.957, 20.659], [6.443, 6.915, 24.622], [9.944, 6.917, 24.621], [4.7, 9.32, 22.61], [4.692, 4.069, 22.614], [2.944, 0.231, 23.095], [3.49, 8.354, 15.626], [0.88, 2.332, 18.613], [1.194, 1.344, 22.812], [1.342, 9.643, 20.517], [4.696, 8.065, 24.194], [9.896, 5.665, 20.966], [2.945, 9.358, 24.564], [8.194, 2.815, 24.191], [4.773, 9.126, 20.538], [3.143, 0.164, 21.0], [8.194, 4.073, 22.609], [6.449, 1.664, 24.619], [8.194, 8.066, 24.196], [9.943, 4.109, 24.566], [6.447, 0.229, 23.094], [2.918, 2.681, 20.095], [8.034, 2.167, 19.021], [1.305, 6.666, 20.201], [8.303, 7.312, 20.661], [9.477, 0.138, 17.457], [1.194, 2.817, 24.199], [3.495, 0.239, 16.772], [2.945, 5.479, 23.099], [9.939, 9.358, 24.567], [9.399, 5.733, 16.699], [0.88, 5.088, 18.832], [6.876, 9.173, 17.604], [4.49, 4.823, 15.406], [6.512, 2.477, 17.186], [1.035, 7.134, 13.601], [5.208, 6.913, 14.785], [1.944, 7.251, 18.294], [1.158, 0.418, 15.309], [4.412, 4.192, 12.375], [8.419, 7.203, 18.672], [7.495, 3.971, 13.397], [3.039, 3.005, 16.796], [10.199, 2.954, 15.685], [4.98, 5.581, 19.44], [3.294, 0.052, 14.594]]}, "structure_after_r2SCAN": {"cell_angstrom": [10.5, 10.5, 30.0], "elements": "O O O O O O O O O O Si O O Si O Si O Si Si Si O O Si O Si Si O O O O O O O O O Si Si Si Si O O O O Si Si Si Si O O O O O O Si O Si Si Si O Si Si O O O Si O O O O O O O O O Hf O O Hf O O O O Hf Hf O Hf Hf O O O O O O O Hf Hf Hf O O O Hf O O O O Hf O O O O O Hf Hf O O O O Hf O O O Hf Hf O O Hf Hf O O O Hf O Hf O O Hf Hf O Hf O Hf O O O Tl O Tl Tl La O O O O Tl O Tl Tl La", "tags": "11111101011001100110110011000111111010000000110010101101010001010100000021221212222211112112111112211221111222121222221121212211222221111121221111111111111111", "positions_angstrom": [[10.302, 4.212, 13.736], [3.596, 6.519, 13.17], [9.488, 10.08, 11.272], [1.271, 0.474, 10.378], [9.976, 5.112, 11.345], [1.93, 4.653, 15.709], [4.453, 9.65, 7.139], [9.514, 9.925, 14.004], [8.537, 1.467, 6.69], [8.26, 7.026, 10.805], [3.443, 5.409, 12.048], [7.376, 3.233, 5.377], [0.946, 4.693, 7.379], [3.883, 2.701, 12.624], [5.755, 0.07, 10.939], [6.876, 3.673, 9.301], [5.668, 2.308, 6.902], [5.959, 0.329, 12.532], [1.569, 2.049, 10.651], [7.638, 4.477, 6.418], [7.586, 4.583, 10.407], [6.964, 2.117, 9.792], [7.037, 1.801, 6.163], [3.736, 7.984, 9.198], [3.206, 3.666, 15.437], [10.36, 10.28, 9.931], [4.227, 7.091, 6.791], [0.634, 2.072, 6.971], [2.06, 8.692, 7.272], [6.869, 7.868, 20.38], [1.919, 4.826, 12.081], [3.82, 5.888, 10.558], [7.681, 8.698, 12.591], [0.472, 2.672, 11.666], [7.627, 4.298, 18.383], [10.15, 5.696, 7.403], [8.182, 5.538, 17.494], [1.544, 3.213, 7.708], [5.978, 0.838, 9.55], [6.539, 0.26, 5.786], [0.088, 8.867, 9.105], [5.784, 6.479, 8.768], [7.687, 3.846, 7.916], [4.573, 2.698, 8.028], [7.096, 7.374, 11.892], [4.79, 7.011, 9.941], [0.469, 8.68, 7.523], [9.09, 5.178, 6.278], [5.72, 7.684, 11.066], [5.279, 3.87, 8.943], [5.325, 9.732, 13.494], [10.352, 9.984, 6.747], [3.006, 2.094, 11.414], [8.634, 9.989, 12.663], [9.738, 0.863, 8.878], [0.422, 4.191, 12.286], [5.798, 6.813, 7.161], [8.858, 5.624, 10.34], [4.536, 1.378, 8.984], [9.944, 0.983, 7.277], [3.575, 8.362, 7.609], [6.829, 6.282, 13.027], [6.461, 5.6, 6.332], [5.116, 1.704, 12.94], [6.073, 9.755, 7.002], [7.541, 0.711, 12.762], [9.519, 5.755, 8.896], [6.605, 8.215, 6.85], [3.15, 3.108, 7.368], [6.627, 10.364, 8.418], [1.504, 2.949, 9.296], [10.481, 7.232, 7.006], [5.004, 1.035, 22.709], [2.998, 2.765, 14.005], [1.502, 7.756, 24.099], [1.499, 9.01, 22.516], [10.457, -0.03, 20.741], [6.751, 5.171, 22.998], [7.056, 6.245, 16.574], [1.504, 6.284, 22.711], [6.75, 3.797, 24.469], [8.498, 9.012, 22.516], [10.251, 5.173, 22.999], [5.004, 2.504, 24.1], [2.777, 5.03, 20.836], [1.438, 3.436, 20.251], [10.06, 0.994, 19.043], [4.871, 8.319, 18.488], [8.501, 6.287, 22.709], [6.638, 2.718, 20.805], [7.348, 5.326, 20.813], [1.505, 3.758, 22.519], [3.01, 7.807, 20.395], [10.672, 7.845, 20.332], [0.805, 5.784, 16.878], [10.335, 9.399, 15.769], [3.064, 1.377, 18.175], [3.253, 1.357, 24.526], [3.251, 3.798, 24.477], [5.036, 1.647, 18.636], [8.305, 3.504, 20.258], [10.247, 1.358, 24.526], [3.253, 6.608, 24.527], [6.161, -0.058, 20.735], [10.143, 2.622, 20.542], [3.231, 8.618, 17.475], [0.225, 7.469, 15.882], [6.751, 9.048, 24.474], [8.502, 1.04, 22.7], [5.002, 6.286, 22.707], [2.01, 10.041, 18.58], [10.249, -0.078, 23.0], [5.064, 1.668, 20.598], [6.75, 6.606, 24.526], [10.251, 6.608, 24.525], [5.008, 9.011, 22.514], [4.999, 3.759, 22.518], [3.251, -0.078, 22.999], [3.789, 8.135, 15.676], [1.139, 2.113, 18.504], [1.501, 1.035, 22.716], [1.622, 9.355, 20.442], [5.003, 7.756, 24.098], [10.217, 5.326, 20.872], [3.252, 9.049, 24.468], [8.502, 2.506, 24.095], [5.099, 8.755, 20.451], [3.457, -0.161, 20.901], [8.502, 3.764, 22.513], [6.756, 1.355, 24.523], [8.501, 7.756, 24.1], [10.25, 3.8, 24.47], [6.754, -0.081, 22.998], [3.118, 2.351, 20.123], [8.35, 1.86, 18.896], [1.558, 6.386, 20.0], [8.636, 6.947, 20.552], [9.765, -0.241, 17.435], [1.502, 2.508, 24.103], [3.963, -0.04, 16.997], [3.252, 5.17, 23.003], [10.246, 9.049, 24.471], [9.488, 4.986, 16.661], [1.142, 4.812, 18.708], [7.183, 8.728, 17.536], [4.574, 4.466, 15.396], [6.844, 2.097, 17.064], [1.342, 7.493, 13.378], [5.318, 6.579, 14.864], [1.908, 7.11, 18.025], [1.604, -0.499, 15.454], [4.469, 4.151, 12.294], [8.78, 6.655, 18.567], [7.658, 3.93, 13.454], [3.14, 2.427, 16.473], [10.329, 2.647, 15.519], [5.303, 5.238, 19.306], [3.684, 0.162, 14.831]]}, "run_times": ["melt and quench of 2 cells with the learned potential PET-MAD, 64 runs (158 atoms): 2,806 to 4,915 s each on 4 vCPUs (AMD EPYC, Intel Xeon).", "r²SCAN relaxation, 125 runs (158 atoms): 82 to 870 s each on 16 vCPUs (AMD EPYC, Intel Xeon).", "HSE06 single point, 4 runs (158 atoms): 416 to 994 s each on 16 vCPUs (AMD EPYC, Intel Xeon)."]}